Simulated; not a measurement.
{"material": "In₀.₁₈₇₅Al₀.₃₇₅Ga₀.₄₃₇₅N/In₀.₀₆₂₅Ga₀.₉₃₇₅N on GaN(0001)", "family": "junctions of wurtzite nitrides and oxides", "design": {"substrate": "GaN", "face": "0001", "first": "In0.1875Al0.375Ga0.4375N", "second": "In0.0625Ga0.9375N"}, "junction": "In₀.₁₈₇₅Al₀.₃₇₅Ga₀.₄₃₇₅N/In₀.₀₆₂₅Ga₀.₉₃₇₅N on GaN(0001)", "substrate": "GaN", "face": "0001", "method": "VASP. Each layer is strained to the substrate's lattice and relaxed in r²SCAN+rVV10. Its band edges are HSE06's, plus the shift that spin–orbit coupling gives the valence edge in r²SCAN. A superlattice of the two, relaxed in r²SCAN, lines them up. An alloy's conduction edge is the centre of its lowest unfolded valley.", "check_against_measurements": {"summary": "Against ten measured wurtzite junctions, all with GaN or ZnO as one side, changes in the barrier for holes were worse than predicting none. That comes from ScAlN on GaN, which missed a second-hand value (Jin et al., 2020, as quoted by Lonergan et al., 2026) by 0.79 eV. Our DFT code gives the same barrier within 0.01, and the cause is unchecked. Scandium was left out of these rules after that was seen. The other nine missed by 0.07 on average, where their measured barriers average only 0.11 and none is over 0.25, so they miss the bar too. Of four barriers for electrons, two came out at about half the measured value, and one at over twice it. Larger barriers are unchecked, and the gaps weren't scored.", "properties": {"barrier for electrons": {"bar": "missed, with only four measured junctions against the six needed, which were 0.18 eV off on barriers that average 0.33", "least_change_taken_as_resolved": "0.35 eV"}, "barrier for holes": {"bar": "missed, with an error in a change of 0.25 eV, or 0.09 without one junction with scandium, where predicting no change has 0.17 and the bar is half of that", "least_change_taken_as_resolved": "0.35 eV"}}, "failed": {"barrier for holes, counting one junction with scandium, which was then left out of the family": "an error in a change of 0.25 eV, against a bar of 0.09 and 0.17 for predicting no change"}}, "limits": "The atoms are at rest and the interfaces abrupt. Each layer is taken as coherent and uniform, whether or not it could be grown so. This method's gaps are mostly too small, by up to about 0.3 eV in cubic III–V compounds, 0.5 in cubic II–VI ones and 0.9 in ZnO, so it can close a narrow gap that is really open. On this polar face the layers' polarisation gives them fields. The barriers are the steps at the interfaces, without those. An alloy's small cell can split its top valence bands without any strain, which lifts its valence edge. The small cell also mixes the valleys, so the conduction edge can lie 0.3 eV above the cell's lowest level, and is then uncertain by about 0.1. The line-up is the mean over two cuts of the alloy's cell, of which the first is shown.", "definition": "A barrier is the step in energy that a carrier meets in passing from the first layer into the second, as the mean of the superlattice's two interfaces. For electrons it is the second layer's conduction edge less the first's, and for holes the first layer's valence edge less the second's.", "barriers_eV": {"HSE06": {"electrons": -0.084, "holes": -0.154}, "HSE06 with spin–orbit coupling": {"electrons": -0.084, "holes": -0.155}}, "alignment_as_calculated": "of type I, with both carriers in the second layer, though its smaller barrier is near enough to zero for the method's error to change the type", "fields_along_0001_in_the_superlattices_layers_MV_per_cm": [0.5, -0.3], "first_layer": {"material": "In0.1875Al0.375Ga0.4375N", "cell": "one special quasirandom structure of 32 atoms", "unstrained_a_by_Vegards_law_A": 3.219, "mean_strain_in_plane_percent": -1.15, "strain_along_growth_axis_percent": 0.83, "mean_tensile_stress_in_plane_GPa": -4.8, "mean_bond_lengths_A": {"Al–N": 1.896, "Ga–N": 1.952, "In–N": 2.095}, "band_gap_eV": {"HSE06": 3.202, "HSE06 with spin–orbit coupling": 3.201}, "HSE06_valleys_above_conduction_edge_eV": {"Γ": [0.0], "U": [2.04, 2.04, 2.04], "K": [2.69], "M": [3.06, 3.0, 2.99]}, "r2SCAN_splitting_of_top_two_valence_bands_by_strain_and_the_cells_low_symmetry_eV": 0.043, "structure_before_relaxing": {"cell_A": [[6.364, 0.0, 0.0], [-3.182, 5.511, 0.0], [0.0, 0.0, 10.476]], "symbols": ["Ga", "N", "Ga", "N", "In", "N", "Al", "N", "Ga", "N", "Ga", "N", "Al", "N", "In", "N", "Al", "N", "In", "N", "Al", "N", "Ga", "N", "Al", "N", "Ga", "N", "Al", "N", "Ga", "N"], "positions_A": [[0.0, 1.837, 1.31], [0.0, 1.837, 3.274], [1.591, 0.919, 3.929], [1.591, 0.919, 0.655], [0.0, 1.837, 6.548], [0.0, 1.837, 8.512], [1.591, 0.919, 9.167], [1.591, 0.919, 5.893], [-1.591, 4.593, 1.31], [-1.591, 4.593, 3.274], [0.0, 3.674, 3.929], [0.0, 3.674, 0.655], [-1.591, 4.593, 6.548], [-1.591, 4.593, 8.512], [0.0, 3.674, 9.167], [0.0, 3.674, 5.893], [3.182, 1.837, 1.31], [3.182, 1.837, 3.274], [4.773, 0.919, 3.929], [4.773, 0.919, 0.655], [3.182, 1.837, 6.548], [3.182, 1.837, 8.512], [4.773, 0.919, 9.167], [4.773, 0.919, 5.893], [1.591, 4.593, 1.31], [1.591, 4.593, 3.274], [3.182, 3.674, 3.929], [3.182, 3.674, 0.655], [1.591, 4.593, 6.548], [1.591, 4.593, 8.512], [3.182, 3.674, 9.167], [3.182, 3.674, 5.893]]}, "structure_after_relaxing": {"cell_A": [[6.364, 0.0, 0.0], [-3.182, 5.511, 0.0], [0.0, 0.0, 10.491]], "symbols": ["Ga", "N", "Ga", "N", "In", "N", "Al", "N", "Ga", "N", "Ga", "N", "Al", "N", "In", "N", "Al", "N", "In", "N", "Al", "N", "Ga", "N", "Al", "N", "Ga", "N", "Al", "N", "Ga", "N"], "positions_A": [[0.026, 1.814, 1.303], [0.099, 1.88, 3.256], [1.624, 0.927, 3.909], [1.639, 0.905, 0.613], [0.027, 1.839, 6.593], [0.023, 1.716, 8.7], [1.593, 0.897, 9.198], [1.734, 0.862, 5.856], [-1.614, 4.592, 1.346], [-1.604, 4.59, 3.299], [0.023, 3.691, 3.902], [0.028, 3.698, 0.839], [-1.592, 4.614, 6.5], [-1.692, 4.7, 8.405], [-0.023, 3.723, 9.228], [0.009, 3.824, 5.879], [3.166, 1.843, 1.254], [3.085, 1.907, 3.129], [4.741, 0.92, 3.929], [4.732, 0.879, 0.714], [3.168, 1.834, 6.592], [3.129, 1.817, 8.518], [4.748, 0.894, 9.213], [4.64, 0.86, 6.033], [1.615, 4.572, 1.321], [1.622, 4.486, 3.189], [3.174, 3.655, 3.943], [3.155, 3.657, 0.638], [1.598, 4.597, 6.548], [1.677, 4.639, 8.425], [3.181, 3.688, 9.146], [3.181, 3.662, 5.942]]}}, "second_layer": {"material": "In0.0625Ga0.9375N", "cell": "one special quasirandom structure of 32 atoms", "unstrained_a_by_Vegards_law_A": 3.204, "mean_strain_in_plane_percent": -0.69, "strain_along_growth_axis_percent": 0.42, "mean_tensile_stress_in_plane_GPa": -3.1, "mean_bond_lengths_A": {"Ga–N": 1.945, "In–N": 2.089}, "band_gap_eV": {"HSE06": 2.964, "HSE06 with spin–orbit coupling": 2.962}, "HSE06_valleys_above_conduction_edge_eV": {"Γ": [0.0], "U": [2.26, 2.26, 2.26], "K": [3.16], "M": [3.35, 3.35, 3.35]}, "r2SCAN_splitting_of_top_two_valence_bands_by_strain_and_the_cells_low_symmetry_eV": 0.008, "structure_before_relaxing": {"cell_A": [[6.364, 0.0, 0.0], [-3.182, 5.511, 0.0], [0.0, 0.0, 10.471]], "symbols": ["In", "N", "Ga", "N", "Ga", "N", "Ga", "N", "Ga", "N", "Ga", "N", "Ga", "N", "Ga", "N", "Ga", "N", "Ga", "N", "Ga", "N", "Ga", "N", "Ga", "N", "Ga", "N", "Ga", "N", "Ga", "N"], "positions_A": [[0.0, 1.837, 1.309], [0.0, 1.837, 3.272], [1.591, 0.919, 3.927], [1.591, 0.919, 0.654], [0.0, 1.837, 6.544], [0.0, 1.837, 8.508], [1.591, 0.919, 9.162], [1.591, 0.919, 5.89], [-1.591, 4.593, 1.309], [-1.591, 4.593, 3.272], [0.0, 3.674, 3.927], [0.0, 3.674, 0.654], [-1.591, 4.593, 6.544], [-1.591, 4.593, 8.508], [0.0, 3.674, 9.162], [0.0, 3.674, 5.89], [3.182, 1.837, 1.309], [3.182, 1.837, 3.272], [4.773, 0.919, 3.927], [4.773, 0.919, 0.654], [3.182, 1.837, 6.544], [3.182, 1.837, 8.508], [4.773, 0.919, 9.162], [4.773, 0.919, 5.89], [1.591, 4.593, 1.309], [1.591, 4.593, 3.272], [3.182, 3.674, 3.927], [3.182, 3.674, 0.654], [1.591, 4.593, 6.544], [1.591, 4.593, 8.508], [3.182, 3.674, 9.162], [3.182, 3.674, 5.89]]}, "structure_after_relaxing": {"cell_A": [[6.364, 0.0, 0.0], [-3.182, 5.511, 0.0], [0.0, 0.0, 10.472]], "symbols": ["In", "N", "Ga", "N", "Ga", "N", "Ga", "N", "Ga", "N", "Ga", "N", "Ga", "N", "Ga", "N", "Ga", "N", "Ga", "N", "Ga", "N", "Ga", "N", "Ga", "N", "Ga", "N", "Ga", "N", "Ga", "N"], "positions_A": [[0.0, 1.837, 1.336], [-0.0, 1.837, 3.447], [1.608, 0.909, 3.969], [1.684, 0.865, 0.591], [0.0, 1.837, 6.544], [0.0, 1.837, 8.511], [1.604, 0.911, 9.129], [1.599, 0.914, 5.917], [-1.582, 4.598, 1.297], [-1.587, 4.595, 3.269], [-0.0, 3.694, 3.969], [0.0, 3.781, 0.591], [-1.599, 4.588, 6.548], [-1.602, 4.587, 8.492], [-0.0, 3.69, 9.129], [0.0, 3.684, 5.917], [3.182, 1.827, 1.297], [3.182, 1.832, 3.269], [4.756, 0.909, 3.969], [4.68, 0.865, 0.591], [3.182, 1.846, 6.548], [3.182, 1.85, 8.492], [4.76, 0.911, 9.129], [4.765, 0.914, 5.917], [1.582, 4.598, 1.297], [1.587, 4.595, 3.269], [3.182, 3.674, 3.913], [3.182, 3.674, 0.661], [1.599, 4.588, 6.548], [1.602, 4.587, 8.492], [3.182, 3.674, 9.166], [3.182, 3.674, 5.872]]}}, "superlattice_before_relaxing": {"cell_A": [[6.364, 0.0, 0.0], [-3.182, 5.511, 0.0], [0.0, 0.0, 31.444]], "symbols": ["Ga", "N", "Ga", "N", "In", "N", "Al", "N", "Ga", "N", "Ga", "N", "Al", "N", "In", "N", "Al", "N", "In", "N", "Al", "N", "Ga", "N", "Al", "N", "Ga", "N", "Al", "N", "Ga", "N", "Ga", "N", "Ga", "N", "Ga", "N", "Ga", "N", "Al", "N", "In", "N", "Al", "N", "Ga", "N", "In", "N", "Ga", "N", "Ga", "N", "Ga", "N", "Ga", "N", "Ga", "N", "Ga", "N", "Ga", "N", "Ga", "N", "Ga", "N", "Ga", "N", "Ga", "N", "Ga", "N", "Ga", "N", "Ga", "N", "Ga", "N", "In", "N", "Ga", "N", "Ga", "N", "Ga", "N", "Ga", "N", "Ga", "N", "Ga", "N", "Ga", "N"], "positions_A": [[0.026, 1.814, 1.303], [0.099, 1.88, 3.256], [1.624, 0.927, 3.909], [1.639, 0.905, 0.613], [0.027, 1.839, 6.593], [0.023, 1.716, 8.7], [1.593, 0.897, 9.198], [1.734, 0.862, 5.856], [-1.614, 4.592, 1.346], [-1.604, 4.59, 3.299], [0.023, 3.691, 3.902], [0.028, 3.698, 0.839], [-1.592, 4.614, 6.5], [-1.692, 4.7, 8.405], [-0.023, 3.723, 9.228], [0.009, 3.824, 5.879], [3.166, 1.843, 1.254], [3.085, 1.907, 3.129], [4.741, 0.92, 3.929], [4.732, 0.879, 0.714], [3.168, 1.834, 6.592], [3.129, 1.817, 8.518], [4.748, 0.894, 9.213], [4.64, 0.86, 6.033], [1.615, 4.572, 1.321], [1.622, 4.486, 3.189], [3.174, 3.655, 3.943], [3.155, 3.657, 0.638], [1.598, 4.597, 6.548], [1.677, 4.639, 8.425], [3.181, 3.688, 9.146], [3.181, 3.662, 5.942], [0.026, 1.814, 11.794], [0.099, 1.88, 13.747], [1.624, 0.927, 14.4], [1.639, 0.905, 11.104], [-1.614, 4.592, 11.837], [-1.604, 4.59, 13.789], [0.023, 3.691, 14.392], [0.028, 3.698, 11.33], [3.166, 1.843, 11.744], [3.085, 1.907, 13.62], [4.741, 0.92, 14.419], [4.732, 0.879, 11.205], [1.615, 4.572, 11.812], [1.622, 4.486, 13.679], [3.174, 3.655, 14.434], [3.155, 3.657, 11.129], [0.0, 1.837, 17.072], [0.0, 1.837, 19.183], [1.608, 0.909, 19.705], [1.684, 0.865, 16.327], [0.0, 1.837, 22.28], [0.0, 1.837, 24.247], [1.604, 0.911, 24.865], [1.599, 0.914, 21.653], [-1.582, 4.598, 17.033], [-1.587, 4.595, 19.005], [-0.0, 3.694, 19.705], [0.0, 3.781, 16.327], [-1.599, 4.588, 22.284], [-1.602, 4.587, 24.228], [-0.0, 3.69, 24.865], [0.0, 3.684, 21.653], [3.182, 1.827, 17.033], [3.182, 1.832, 19.005], [4.756, 0.909, 19.705], [4.68, 0.865, 16.327], [3.182, 1.846, 22.284], [3.182, 1.85, 24.228], [4.76, 0.911, 24.865], [4.765, 0.914, 21.653], [1.582, 4.598, 17.033], [1.587, 4.595, 19.005], [3.182, 3.674, 19.649], [3.182, 3.674, 16.397], [1.599, 4.588, 22.284], [1.602, 4.587, 24.228], [3.182, 3.674, 24.902], [3.182, 3.674, 21.608], [0.0, 1.837, 27.544], [0.0, 1.837, 29.655], [1.608, 0.909, 30.177], [1.684, 0.865, 26.799], [-1.582, 4.598, 27.505], [-1.587, 4.595, 29.477], [-0.0, 3.694, 30.177], [0.0, 3.781, 26.799], [3.182, 1.827, 27.505], [3.182, 1.832, 29.477], [4.756, 0.909, 30.177], [4.68, 0.865, 26.799], [1.582, 4.598, 27.505], [1.587, 4.595, 29.477], [3.182, 3.674, 30.121], [3.182, 3.674, 26.869]]}, "superlattice_after_relaxing": {"cell_A": [[6.364, 0.0, 0.0], [-3.182, 5.511, 0.0], [0.0, 0.0, 31.444]], "symbols": ["Ga", "N", "Ga", "N", "In", "N", "Al", "N", "Ga", "N", "Ga", "N", "Al", "N", "In", "N", "Al", "N", "In", "N", "Al", "N", "Ga", "N", "Al", "N", "Ga", "N", "Al", "N", "Ga", "N", "Ga", "N", "Ga", "N", "Ga", "N", "Ga", "N", "Al", "N", "In", "N", "Al", "N", "Ga", "N", "In", "N", "Ga", "N", "Ga", "N", "Ga", "N", "Ga", "N", "Ga", "N", "Ga", "N", "Ga", "N", "Ga", "N", "Ga", "N", "Ga", "N", "Ga", "N", "Ga", "N", "Ga", "N", "Ga", "N", "Ga", "N", "In", "N", "Ga", "N", "Ga", "N", "Ga", "N", "Ga", "N", "Ga", "N", "Ga", "N", "Ga", "N"], "positions_A": [[0.012, 1.858, 1.289], [0.09, 1.906, 3.239], [1.615, 0.937, 3.884], [1.628, 0.933, 0.684], [0.021, 1.845, 6.574], [0.021, 1.72, 8.679], [1.592, 0.901, 9.173], [1.725, 0.869, 5.832], [-1.605, 4.595, 1.314], [-1.605, 4.597, 3.27], [0.011, 3.706, 3.904], [0.022, 3.719, 0.684], [-1.6, 4.623, 6.483], [-1.696, 4.704, 8.384], [-0.025, 3.727, 9.201], [0.002, 3.833, 5.871], [3.163, 1.864, 1.278], [3.085, 1.92, 3.14], [4.743, 0.923, 3.907], [4.726, 0.902, 0.736], [3.162, 1.841, 6.564], [3.126, 1.821, 8.489], [4.744, 0.898, 9.188], [4.636, 0.866, 6.01], [1.594, 4.581, 1.287], [1.599, 4.489, 3.157], [3.163, 3.673, 3.92], [3.146, 3.667, 0.658], [1.594, 4.606, 6.531], [1.676, 4.643, 8.404], [3.179, 3.689, 9.124], [3.174, 3.674, 5.918], [0.027, 1.809, 11.761], [0.105, 1.867, 13.706], [1.626, 0.917, 14.368], [1.644, 0.904, 11.075], [-1.611, 4.59, 11.805], [-1.598, 4.584, 13.754], [0.03, 3.679, 14.34], [0.031, 3.695, 11.3], [3.169, 1.838, 11.723], [3.097, 1.895, 13.603], [4.756, 0.907, 14.402], [4.732, 0.876, 11.176], [1.617, 4.57, 11.78], [1.63, 4.481, 13.644], [3.181, 3.652, 14.396], [3.157, 3.652, 11.104], [0.047, 1.85, 17.103], [0.008, 1.828, 19.213], [1.608, 0.892, 19.734], [1.709, 0.862, 16.313], [0.0, 1.828, 22.299], [-0.0, 1.832, 24.266], [1.604, 0.908, 24.885], [1.6, 0.902, 21.679], [-1.566, 4.586, 17.015], [-1.582, 4.583, 19.004], [-0.001, 3.682, 19.733], [0.023, 3.776, 16.296], [-1.597, 4.58, 22.314], [-1.602, 4.582, 24.255], [0.001, 3.684, 24.885], [-0.001, 3.676, 21.679], [3.18, 1.828, 17.088], [3.175, 1.826, 19.049], [4.76, 0.895, 19.715], [4.697, 0.86, 16.502], [3.185, 1.836, 22.302], [3.182, 1.844, 24.247], [4.76, 0.906, 24.883], [4.767, 0.904, 21.668], [1.596, 4.568, 17.075], [1.591, 4.569, 19.041], [3.191, 3.666, 19.682], [3.192, 3.657, 16.383], [1.601, 4.581, 22.304], [1.601, 4.582, 24.249], [3.181, 3.668, 24.921], [3.187, 3.667, 21.637], [-0.004, 1.835, 27.567], [-0.01, 1.839, 29.682], [1.604, 0.91, 30.186], [1.68, 0.866, 26.82], [-1.586, 4.597, 27.519], [-1.595, 4.598, 29.489], [-0.007, 3.703, 30.186], [-0.002, 3.779, 26.82], [3.181, 1.826, 27.524], [3.18, 1.836, 29.494], [4.747, 0.911, 30.212], [4.679, 0.865, 26.816], [1.58, 4.6, 27.522], [1.582, 4.603, 29.492], [3.176, 3.68, 30.14], [3.178, 3.673, 26.887]]}, "run_times": ["r²SCAN+rVV10 relaxation of a strained layer in VASP, 2 runs (32 atoms): 1,580 to 2,400 s each on 16 vCPUs (AMD EPYC, Intel Xeon).", "r²SCAN and HSE06 levels of a strained layer in VASP, 2 runs (32 atoms): 1,500 to 2,507 s each on 16 vCPUs (AMD EPYC, Intel Xeon).", "r²SCAN levels of a strained layer, without and with spin–orbit coupling, in VASP, 2 runs (32 atoms): 981 to 1,528 s each on 16 vCPUs (AMD EPYC, Intel Xeon).", "r²SCAN relaxation of the superlattice in VASP, 2 runs (96 atoms): 1,566 to 4,489 s each on 60 vCPUs (AMD EPYC)."]}